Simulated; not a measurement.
{"formula": "NiGa(BO3)2", "space_group": "P-1", "property": "phonon spectrum", "method": {"name": "harmonic phonons by finite displacements in r²SCAN+U", "program": "The DFT code for the forces and phonopy 4.13 for the interpolation, with our own scripts for the force constants and sums", "known_error": "In our tests of r²SCAN on magnetic insulators, mostly with a U, the highest optical frequency at Γ, without any longitudinal shift, was typically 1% from the measured one and at worst 35% (17 crystals), and the entropy, which lacks the spins' part, up to 22% too low (4)."}, "notes": ["The force constants are from frozen waves at 8 distinct wavevectors, on a superlattice that is at least 8 Å across.", "On a superlattice under 10 Å across the displacements may be off by 5% or more, since it has few of the long waves on which they rest.", "The sums over the modes are given whether or not the crystal survives to each temperature, and leave out anharmonicity, thermal expansion and the spins' part.", "An instability between the calculated wavevectors could be missed, as could a weak one to a uniform strain.", "The Debye temperature is that of a Debye spectrum with the same mean frequency, and can lie far from the usual one, which rests on the sound waves.", "The dispersion's lines are in the reciprocal axes of the conventional cell, and run from Γ up to the wave that doubles the primitive cell. A point with * is interpolated, which is least sure for the lowest branches, and can make a real mode imaginary. On a superlattice under 10 Å across, a low mode with * can be off by half or more, as one was in our test of HfVGe. Without the LO–TO splitting, its longitudinal modes may be too low at ζ = 0, and any interpolated point is less sure.", "Wavevectors q are in the reciprocal axes of the conventional cell.", "The remaining notes are on the crystal's structure and ground state.", "In our tests on oxides, the gap in r²SCAN with a U missed measured ones by 0.5 eV on average, and was about as often too wide as too narrow.", "r²SCAN+U can choose the wrong magnetic order, or give one to a crystal that really has none.", "With a U, an order of the d orbitals can distort a crystal far more than it really does."], "caution": "Some of these results are doubtful; see the notes after them.", "structure": {"cell": {"a": 4.498, "b": 4.539, "c": 5.34, "alpha": 89.67, "beta": 65.57, "gamma": 61.73}, "sites": [["Ni", "1a", 0, 0, 0], ["Ga", "1g", 0, 0.5, 0.5], ["B", "2i", 0.4901, 0.7566, 0.2446], ["O", "2i", 0.1947, 0.0555, 0.2426], ["O", "2i", 0.2045, 0.2399, 0.7551], ["O", "2i", 0.4808, 0.4617, 0.2578]], "relaxed_in": "r²SCAN+U (U = 2.4 eV on Ni)", "starting_structure": "a calculated one from the Alexandria database"}, "values": {"has_imaginary_modes": false, "highest_frequency_cm-1": 1338, "optical_frequencies_at_gamma_cm-1": [215, 217, 247, 262, 284, 294, 299, 319, 364, 383, 392, 409, 469, 482, 485, 643, 649, 678, 693, 703, 729, 921, 951, 1201, 1206, 1275, 1287], "frequencies_at_zone_boundary_cm-1": {"q = (0, 0, 1/2)": [132, 135, 145, 159, 212, 226, 272, 295, 315, 331, 336, 355, 368, 395, 409, 466, 467, 505, 660, 664, 671, 671, 749, 754, 930, 944, 1195, 1212, 1277, 1287], "q = (1/2, 0, 0)": [151, 169, 190, 213, 226, 250, 261, 299, 311, 316, 335, 341, 396, 400, 411, 424, 457, 484, 623, 643, 661, 687, 704, 728, 937, 942, 1220, 1275, 1286, 1312], "q = (0, 1/2, 0)": [157, 170, 171, 199, 216, 243, 252, 310, 312, 337, 350, 358, 376, 393, 426, 438, 471, 489, 624, 654, 663, 674, 712, 717, 929, 944, 1204, 1227, 1316, 1338], "q = (0, 1/2, 1/2)": [160, 166, 180, 206, 233, 243, 275, 286, 313, 328, 338, 368, 377, 412, 413, 438, 460, 512, 621, 654, 664, 667, 700, 728, 929, 944, 1197, 1236, 1296, 1333], "q = (1/2, 0, 1/2)": [160, 177, 187, 211, 229, 254, 266, 284, 312, 335, 343, 350, 368, 389, 426, 431, 445, 457, 638, 639, 644, 707, 708, 720, 936, 943, 1237, 1255, 1296, 1308], "q = (1/2, 1/2, 1/2)": [163, 172, 180, 224, 229, 236, 288, 306, 314, 319, 352, 365, 378, 378, 414, 431, 439, 491, 605, 649, 670, 689, 706, 719, 936, 940, 1226, 1232, 1303, 1320], "q = (1/2, 1/2, 0)": [167, 171, 195, 210, 212, 237, 256, 276, 320, 335, 356, 365, 376, 398, 410, 430, 457, 464, 610, 653, 659, 693, 712, 717, 934, 940, 1212, 1257, 1312, 1324]}, "dispersion_cm-1": {"(ζ, 0, 0)": {"ζ = 0": [0, 0, 0, 215, 217, 247, 262, 284, 294, 299, 319, 364, 383, 392, 409, 469, 482, 485, 643, 649, 678, 693, 703, 729, 921, 951, 1201, 1206, 1275, 1287], "ζ = 1/4*": [87, 116, 180, 202, 216, 225, 260, 292, 300, 319, 347, 359, 376, 399, 413, 437, 461, 484, 640, 658, 663, 678, 706, 730, 934, 945, 1210, 1244, 1277, 1301], "ζ = 1/2": [151, 169, 190, 213, 226, 250, 261, 299, 311, 316, 335, 341, 396, 400, 411, 424, 457, 484, 623, 643, 661, 687, 704, 728, 937, 942, 1220, 1275, 1286, 1312]}, "(0, ζ, 0)": {"ζ = 0": [0, 0, 0, 215, 217, 247, 262, 284, 294, 299, 319, 364, 383, 392, 409, 469, 482, 485, 643, 649, 678, 693, 703, 729, 921, 951, 1201, 1206, 1275, 1287], "ζ = 1/4*": [76, 96, 155, 200, 212, 240, 275, 295, 314, 320, 327, 365, 373, 395, 417, 450, 481, 485, 632, 649, 675, 682, 705, 724, 924, 950, 1201, 1219, 1298, 1310], "ζ = 1/2": [157, 170, 171, 199, 216, 243, 252, 310, 312, 337, 350, 358, 376, 393, 426, 438, 471, 489, 624, 654, 663, 674, 712, 717, 929, 944, 1204, 1227, 1316, 1338]}, "(0, 0, ζ)": {"ζ = 0": [0, 0, 0, 215, 217, 247, 262, 284, 294, 299, 319, 364, 383, 392, 409, 469, 482, 485, 643, 649, 678, 693, 703, 729, 921, 951, 1201, 1206, 1275, 1287], "ζ = 1/4*": [72, 72, 132, 194, 210, 249, 266, 280, 295, 324, 329, 354, 382, 393, 407, 469, 470, 500, 649, 655, 675, 687, 720, 746, 925, 948, 1197, 1210, 1276, 1287], "ζ = 1/2": [132, 135, 145, 159, 212, 226, 272, 295, 315, 331, 336, 355, 368, 395, 409, 466, 467, 505, 660, 664, 671, 671, 749, 754, 930, 944, 1195, 1212, 1277, 1287]}}, "density_of_states": {"bin_width_cm-1": 100, "percent_of_modes": [1, 10, 16, 19, 14, 0, 13, 7, 0, 7, 0, 1, 9, 4]}, "mean_frequency_cm-1": 553, "mean_frequency_by_element_cm-1": {"Ni": 293, "Ga": 217, "B": 882, "O": 543}, "debye_temperature_of_the_mean_frequency_K": 1061, "widest_gap_cm-1": 244, "branch_groups": [{"branches": 18, "range_cm-1": [0, 512], "kinetic_energy_percent": {"O": 59, "Ga": 16, "Ni": 16}}, {"branches": 6, "range_cm-1": [605, 756], "kinetic_energy_percent": {"O": 73, "B": 25}}, {"branches": 2, "range_cm-1": [921, 951], "kinetic_energy_percent": {"O": 99}}, {"branches": 4, "range_cm-1": [1195, 1338], "kinetic_energy_percent": {"B": 72, "O": 27}}], "zero_point_energy_meV_per_atom": 102.9, "vibrational_free_energy_meV_per_atom": {"50 K": 103, "100 K": 102, "200 K": 98, "298 K": 88, "600 K": 28, "1000 K": -102}, "vibrational_entropy_J_per_K_mol_atoms": {"50 K": 0.3, "100 K": 1.9, "200 K": 7.1, "298 K": 12.4, "600 K": 25.2, "1000 K": 36.5}, "isochoric_heat_capacity_J_per_K_mol_atoms": {"50 K": 0.9, "100 K": 4.4, "200 K": 11.0, "298 K": 15.1, "600 K": 21.0, "1000 K": 23.3}, "isochoric_specific_heat_at_298_K_J_per_g_K": 0.616, "mean_on_site_force_constant_N_per_m": {"Ni": 356, "Ga": 237, "B": 596, "O": 355}, "rms_displacement_along_one_axis_at_298_K_Å": {"Ni": 0.054, "Ga": 0.061, "B": 0.064, "O": 0.068}, "rms_displacement_along_one_axis_at_0_K_Å": {"Ni": 0.034, "Ga": 0.036, "B": 0.05, "O": 0.051}, "rms_displacement_by_axis_at_298_K_Å": {"Ni": {"a": 0.05, "b": 0.052, "c": 0.056}, "Ga": {"a": 0.057, "b": 0.06, "c": 0.066}, "B": {"a": 0.058, "b": 0.06, "c": 0.071}, "O": {"a": 0.061, "b": 0.062, "c": 0.075}}}, "ground_state": {"method": "r²SCAN+U", "program": "dft", "energy_above_hull_meV_per_atom": 60, "magnetic_order": "antiferromagnetic"}, "notes_on_the_results": {"notes": ["No Born charges could be had, so the LO–TO splitting is left out near Γ, and the top of each band of modes may be too low. So may the highest frequency, and any gap between the bands may be too wide or not be real.", "The zone's boundary is listed only where a wave doubles the cell. The softest mode there has 56% of its kinetic energy on Ga and 35% on O, and moves the atoms mostly along a. Ga moves furthest.", "The forces are those of its calculated antiferromagnetic order at 0 K.", "Its d or f orbitals are ordered, and how its modes split depends on which of their states the search found.", "The remaining notes are on the crystal's structure and ground state.", "The crystal's relaxation began in space group R-3 with 10 atoms in the primitive cell, and didn't keep that symmetry."]}, "run_times": {"this_property": ["r²SCAN+U single point, 153 runs (spin-polarised): from 28 s (20 atoms, 320 k-points) to 4.5 min (40 atoms, 160 k-points) on 16 vCPUs, summing to 4.0 h.", "PBEsol+U single point, 4 runs (20 atoms, spin-polarised): from 5 s (30 k-points, light settings) to 9 s (60 k-points) on 4 vCPUs (AMD EPYC), summing to 27 s.", "PBEsol+U single point (20 atoms, 540 k-points, spin-polarised): 21 s on 16 vCPUs (AMD EPYC).", "PBEsol+U search for the lowest filling of the orbitals, 2 runs (20 atoms, 18 k-points, spin-polarised, light settings): 5 to 6 s each on 4 vCPUs (AMD EPYC).", "PBEsol+U relaxation, 2 runs (20 atoms, spin-polarised): 27 s (120 k-points, 11 steps) and 45 s (224 k-points, 6 steps) on 16 vCPUs.", "PBEsol+U single point with band energies (20 atoms, 540 k-points, bands at 622 k-points, spin-polarised): 72 s on 16 vCPUs (Intel Xeon).", "phonopy, phonon spectrum and thermal properties from given force constants (10 atoms): 2 s on 4 vCPUs (Intel Xeon).", "phonopy, phonon density of states from given force constants (10 atoms): 2 s on 4 vCPUs (Intel Xeon).", "phonopy, phonon dispersion from given force constants (10 atoms): 1 s on 4 vCPUs (Intel Xeon).", "Together these used 64 vCPU-hours."]}}